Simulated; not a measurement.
{"formula": "BaNb4O6", "space_group": "P4/mmm", "property": "barrier to an atom's migration", "of": {"atom": "O", "mechanism": "vacancy", "path": "the easiest that leads in all three directions"}, "method": {"name": "r²SCAN in a supercell, on paths from nudged elastic bands in the learned potential PET-MAD", "program": "The DFT code, with UPET 0.3.1 and ASE 3.30 for the paths"}, "notes": ["The barrier is the least energy, above the lowest form of one isolated vacancy, at which the hops that were found join into one network in three directions. The energy to make the vacancy, its binding to other defects, and zero-point motion are left out.", "The supercell has 88 atoms and repeats every 11.7 Å, with the crystal's lattice held. The vacancy is neutral, since the crystal is a metal.", "The potential's own values and the size corrections come from structures that the learned potential PET-MAD relaxed and DFT didn't. The potential was trained on r²SCAN.", "Each energy has its own size correction, for the strain between the defect and its periodic copies, which the potential finds in a cell of 176 atoms. The nearest copies lie hardly farther off in the larger cell, so it shows only part of the strain.", "An element's sites are numbered in the order in which the structure lists them.", "Fixed settings of the search for hops, unless a run says otherwise: BFGS relaxes the defect's forms to 0.015 eV/Å or for 150 steps, whichever comes first. A band starts with 5 to 9 images between its ends, and has springs of 1 eV/Å² and the improved tangent. FIRE moves it to 0.3 eV/Å or for 25 steps, and then, with its top image climbing and looser limits for the others, to 0.04 eV/Å or for 80 steps. A band that passes a resting place is split there. A top image that hasn't settled is then moved on its own, by BFGS. A hop is given up if its ends relax to other places, if over 0.12 eV/Å is left on its top image, or if an atom jumps over 2.2 Å between images. In a larger cell BFGS relaxes each form and saddle to 0.01 eV/Å or for 110 steps, with a saddle kept from moving along its band. Any band still running 120 minutes into the search is stopped, and so is any relaxation at 180 minutes.", "Fixed settings of DFT's correction of a hop: it takes up to 10 quasi-Newton steps, which start from the potential's force constants and move no atom over 0.2 Å. They end once the next is predicted to change the energy by under 0.02 eV, or 0.06 after the last that is allowed, and that change is added. A saddle whose first forces reach 0.15 eV/Å (rms) is also tested by a step off it, if any step is left."], "caution": "Some of these results are doubtful; see the notes after them.", "structure": {"cell": {"a": 4.193, "c": 8.215}, "sites": [["Ba", "1a", 0, 0, 0], ["Nb", "2e", 0, 0.5, 0.5], ["Nb", "2h", 0.5, 0.5, 0.2536], ["O", "1b", 0, 0, 0.5], ["O", "1c", 0.5, 0.5, 0], ["O", "4i", 0, 0.5, 0.243]], "relaxed_in": "r²SCAN", "starting_structure": "a calculated one from the Materials Project"}, "values": {"barrier_in_all_three_directions_eV": 4.02, "hops_calculated_in_DFT": [{"between": "O1 and O3", "length_Å": 2.98, "direction": "along ⟨201⟩", "saddle_above_the_lowest_form_eV": 4.02}], "neighbours_of_the_moving_atom": {"at_the_limiting_saddle": "2 Nb at 1.98 to 2.30 Å and 2 O at 2.48 to 2.66 Å", "nearest_other_atom_there": "Nb at 2.52 Å", "nearest_Nb_there_had_they_not_moved": "1.89 to 2.37 Å", "nearest_Nb_when_it_is_on_its_lattice_site": "3 at 2.10 Å"}, "size_correction_in_the_barrier_eV": -0.01, "by_the_learned_potential_alone": {"barrier_in_all_three_directions_eV": 3.23, "energies_along_the_limiting_hop_without_size_correction_eV": [0.92, 1.53, 2.76, 3.24, 2.87, 1.64, 1.15], "limiting_hop_bows_by_Å": 0.3}}, "ground_state": {"method": "r²SCAN", "program": "dft", "energy_above_hull_meV_per_atom": 0, "magnetic_order": "none"}, "notes_on_the_results": {"notes": ["As the potential relaxes it, without DFT, the vacancy is lowest at O2. It is 0.90 eV higher at O1 and 1.14 eV higher at O3.", "The path also needs 1 other kind of hop, with a lower saddle, which this calculation left to the potential.", "On the potential's vacancy and saddle, r²SCAN found forces of 0.30 eV/Å (rms). Relaxing them in r²SCAN moved atoms by up to 0.12 Å. That took 2 steps for the vacancy and 3 steps for the saddle.", "The easiest path, which crosses the crystal in the ab plane, takes 2.21 eV, by a calculation that rests partly on structures which only the potential relaxed.", "The potential's own barrier is rough, as any over 3 eV is, since a potential learns few cells that are so squeezed.", "In the supercell the potential has 2.08 eV for the saddle that limits its own easiest path, and on the same structures, with no atom moved, a second potential, PET-OMat, has 1.93 eV.", "The search follows a limited number of forms and hops, and can miss a lower path. Of 9 candidate hops, 5 were followed to a saddle."]}, "run_times": {"this_property": ["The learned potential PET-MAD, relaxations and nudged elastic bands for a vacancy's hops (87 atoms, at least 5 paths, minima and saddles relaxed again with 175 atoms): 4.9 min on 16 vCPUs (Intel Xeon).", "The learned potential PET-MAD, finite-difference Hessian to precondition DFT's steps, 2 runs (87 atoms): 66 to 74 s each on 4 vCPUs (AMD EPYC).", "r²SCAN single point, 8 runs (87 atoms, 75 k-points): 29 s to 4.0 min each on 16 vCPUs (AMD EPYC), summing to 22 min.", "Together these used 7.2 vCPU-hours."]}}